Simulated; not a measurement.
{"material": "MoPt", "structure_type": "space group Pmma", "space_group": "Pmma (51)", "method": "Plane-wave PAW DFT, on a perfect, fully ordered crystal. r²SCAN, PBEsol and RPBE each relaxed it at 0 K within its space group, and searched its primitive cell for a lower electronic or magnetic state. Each keeps its own lattice. The main method is r²SCAN, whose lattice and moments any further method takes, with no such search. Spin–orbit coupling is left out unless it's named. Each film or square line is a flawless single crystal at 295 K, with the bulk's bands, and with walls that are assumed to scatter every electron diffusely. Grain boundaries, liners, surface states and confinement are left out, so the narrowest widths only show that model's limit. It's solved in the relaxation-time approximation, in which each state takes the transport time of the nearest patch of the Fermi surface in the bulk's full Boltzmann solution for scattering by phonons. A mean is over 192 evenly spread orientations, as for long grains in series.", "lab_check": "This model passed its lab check on elemental metals' films. With diffuse faces the main method differed from 16 measured rises in resistivity of thin single-crystal films, of 6 elemental metals and nearly all from one laboratory, by 39% on average (12 too low), where our limit for passing is 50%, and gave about half of the one magnet's. It differed from 12 less certain values by a factor of 1.5 on average. An earlier study of this model missed a stricter limit on more films. Lines are unchecked. No compound has a firm check.", "conventional_cell_by_method": {"r²SCAN": {"a_A": 4.4761, "b_A": 2.7304, "c_A": 4.9521}, "PBEsol": {"a_A": 4.454, "b_A": 2.7192, "c_A": 4.9136}, "RPBE": {"a_A": 4.5207, "b_A": 2.7635, "c_A": 4.9937}}, "primitive_cell_in_r²SCAN": {"vectors_A": [[4.4761, 0.0, 0.0], [0.0, 2.7304, 0.0], [0.0, 0.0, 4.9521]], "fractional_sites": [["Mo", 0.25, 0.0, 0.1624], ["Mo", 0.75, 0.0, 0.8376], ["Pt", 0.25, 0.5, 0.6634], ["Pt", 0.75, 0.5, 0.3366]]}, "largest_difference_from_a_fuller_solution_on_the_Cartesian_axes_at_5_to_20_nm_percent": {"r²SCAN": 2.0, "PBEsol": 1.7, "RPBE": 1.7, "r²SCAN with spin–orbit coupling": 2.1}, "widths_nm": [2, 3, 4, 5, 7, 10, 15, 20, 30, 50], "mean_resistivity_uohm_cm": {"r²SCAN": {"bulk": 20.8, "film": [52.2, 42.6, 37.4, 34.2, 30.4, 27.4, 25.1, 23.9, 22.8, 22.0], "line": [86.3, 64.8, 53.9, 47.3, 39.6, 33.8, 29.2, 27.0, 24.8, 23.1]}, "PBEsol": {"bulk": 23.4, "film": [52.4, 43.4, 38.6, 35.6, 32.1, 29.4, 27.3, 26.3, 25.2, 24.5], "line": [82.1, 63.0, 53.2, 47.2, 40.3, 35.1, 31.0, 29.0, 27.0, 25.5]}, "RPBE": {"bulk": 26.6, "film": [57.0, 47.4, 42.4, 39.2, 35.6, 32.7, 30.6, 29.5, 28.5, 27.7], "line": [88.0, 67.8, 57.5, 51.3, 44.1, 38.6, 34.4, 32.3, 30.3, 28.8]}, "r²SCAN with spin–orbit coupling": {"bulk": 24.6, "film": [58.1, 47.7, 42.1, 38.7, 34.6, 31.5, 29.1, 27.9, 26.7, 25.8], "line": [93.4, 70.8, 59.3, 52.3, 44.2, 38.1, 33.4, 31.1, 28.8, 27.1]}}, "least_and_most_of_the_orientations_tried_in_r²SCAN_uohm_cm": {"film": {"5 nm": [16.9, 53.5], "10 nm": [15.4, 43.2], "20 nm": [14.5, 37.8]}, "line": {"5 nm": [20.4, 72.2], "10 nm": [17.3, 52.7], "20 nm": [15.5, 42.5]}}, "by_top_face_in_r²SCAN_uohm_cm": {"(001), with the current along [010]": {"film": {"5 nm": 16.9, "10 nm": 15.4, "20 nm": 14.5}, "line": {"5 nm": 20.4, "10 nm": 17.3, "20 nm": 15.5}}, "(001), with the current at right angles to [010]": {"film": {"5 nm": 21.3, "10 nm": 18.7, "20 nm": 17.3}, "line": {"5 nm": 26.8, "10 nm": 21.5, "20 nm": 18.7}}, "(100), with the current along [010]": {"film": {"5 nm": 17.6, "10 nm": 15.7, "20 nm": 14.6}, "line": {"5 nm": 20.4, "10 nm": 17.3, "20 nm": 15.5}}, "(100), with the current at right angles to [010]": {"film": {"5 nm": 51.5, "10 nm": 42.5, "20 nm": 37.5}, "line": {"5 nm": 71.2, "10 nm": 52.0, "20 nm": 42.1}}, "(010), with the current along [100]": {"film": {"5 nm": 21.6, "10 nm": 18.9, "20 nm": 17.4}, "line": {"5 nm": 26.8, "10 nm": 21.5, "20 nm": 18.7}}, "(010), with the current at right angles to [100]": {"film": {"5 nm": 50.1, "10 nm": 41.9, "20 nm": 37.4}, "line": {"5 nm": 71.2, "10 nm": 52.0, "20 nm": 42.1}}, "(110), with the current along [001]": {"film": {"5 nm": 53.5, "10 nm": 43.2, "20 nm": 37.8}, "line": {"5 nm": 72.2, "10 nm": 52.7, "20 nm": 42.5}}, "(110), with the current at right angles to [001]": {"film": {"5 nm": 27.1, "10 nm": 21.0, "20 nm": 18.0}, "line": {"5 nm": 32.0, "10 nm": 23.4, "20 nm": 19.2}}, "(101), with the current along [010]": {"film": {"5 nm": 17.6, "10 nm": 15.7, "20 nm": 14.6}, "line": {"5 nm": 20.6, "10 nm": 17.4, "20 nm": 15.5}}, "(101), with the current at right angles to [010]": {"film": {"5 nm": 44.0, "10 nm": 34.6, "20 nm": 29.6}, "line": {"5 nm": 56.5, "10 nm": 40.8, "20 nm": 32.7}}, "(011), with the current along [100]": {"film": {"5 nm": 22.0, "10 nm": 19.0, "20 nm": 17.5}, "line": {"5 nm": 26.9, "10 nm": 21.6, "20 nm": 18.8}}, "(011), with the current at right angles to [100]": {"film": {"5 nm": 49.4, "10 nm": 38.9, "20 nm": 33.4}, "line": {"5 nm": 66.0, "10 nm": 46.9, "20 nm": 37.2}}, "(111), with the current along [1-10]": {"film": {"5 nm": 26.1, "10 nm": 20.6, "20 nm": 17.8}, "line": {"5 nm": 32.4, "10 nm": 23.7, "20 nm": 19.3}}, "(111), with the current at right angles to [1-10]": {"film": {"5 nm": 49.9, "10 nm": 39.7, "20 nm": 34.3}, "line": {"5 nm": 68.6, "10 nm": 48.8, "20 nm": 38.7}}}, "mean_resistivity_of_a_10_nm_line": {"range_across_methods_as_percent_of_their_mean": 13.0, "over_copper's_in_the_same_functional": {"r²SCAN": 4.16, "PBEsol": 4.37, "RPBE": 4.45, "r²SCAN with spin–orbit coupling": 4.69}}, "mean_resistivity_of_a_5_nm_line": {"range_across_methods_as_percent_of_their_mean": 10.0, "over_copper's_in_the_same_functional": {"r²SCAN": 3.26, "PBEsol": 3.29, "RPBE": 3.32, "r²SCAN with spin–orbit coupling": 3.6}}, "run_times": ["r²SCAN relaxation of the crystal, with a search for lower electronic states, in the DFT code (4 atoms): 149 s on 32 vCPUs (AMD EPYC 9755).", "PBEsol relaxation of the crystal, with a search for lower electronic states, in the DFT code (4 atoms): 47 s on 32 vCPUs (Intel Xeon).", "RPBE relaxation of the crystal, with a search for lower electronic states, in the DFT code (4 atoms): 49 s on 32 vCPUs (Intel Xeon).", "r²SCAN phonons and phonon-limited resistivity, in the DFT code (4 atoms): 201 s on one H100.", "PBEsol phonons and phonon-limited resistivity, in the DFT code (4 atoms): 728 s on 32 vCPUs (AMD EPYC 9755).", "RPBE phonons and phonon-limited resistivity, in the DFT code (4 atoms): 60 s on one H100.", "r²SCAN with spin–orbit coupling phonons and phonon-limited resistivity, in the DFT code (4 atoms): 227 s on one H100."]}